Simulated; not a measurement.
{"formula": "Co", "space_group": "P6_3/mmc", "property": "relaxed structure and ground state", "method": {"name": "RPBE", "program": "dft", "in_general": "The crystal is relaxed with density functional theory in a plane-wave PAW code, using RPBE, a GGA functional, with spin. DFT starts from a learned potential's guess (PET-MAD or PET-OMat) where that lies near the starting structure, and from the starting structure too where the guess goes far. A few collinear magnetic orders are tried wherever a moment survives, and the relaxation keeps the starting symmetry unless such an order lowers it. All this is at 0 K, for perfectly ordered crystals, without zero-point energy, spin–orbit coupling, a Hubbard U or long-range dispersion forces."}, "values": {"volume_Å3_per_atom": 11.17, "density_g_per_cm3": 8.76, "formation_energy_eV_per_atom": 0.0, "band_gap_eV": 0.0, "magnetic_order": "ferromagnetic", "net_spin_moment_μB_per_formula_unit": 1.65, "largest_atomic_spin_moment_μB": 1.74}, "structure": {"cell": {"a": 2.517, "c": 4.072}, "sites": [["Co", "2c", "1/3", "2/3", 0.25]], "relaxed_in": "RPBE", "starting_structure": "a measured one from the Crystallography Open Database", "before_relaxation": {"space_group": "P6_3/mmc", "cell": {"a": 2.507, "c": 4.07}, "sites": [["Co", "2c", "1/3", "2/3", 0.25]]}}, "measured": ["Measured at an unlisted temperature: a = 2.507 Å and c = 4.070 Å (Taylor and Floyd, Acta Crystallographica, 1950; COD 9010967). The relaxed volume is 0.8% larger."], "notes_on_the_results": {"notes": ["Relaxed Co: space group P6_3/mmc, 2 atoms in the primitive cell, 11.17 Å³ per atom, 8.76 g/cm³", "Neighbours: Co has 12 Co (6 at 2.50 and 6 at 2.52 Å) [anticuboctahedron].", "Formation energy: 0.000 eV per atom, from ferromagnetic hcp Co (space group P6_3/mmc).", "Magnetism: ferromagnetic, with a net moment of 1.65 μB per formula unit (μ₀M = 1.720 T). The moments within atomic spheres, whose radii are about 0.4 of each atom's shortest bond and so grow with it, are Co 1.74 μB.", "This is the lowest state found from eight collinear starts. On the structure relaxed from parallel spins, rougher runs with fewer k-points give the states these energies in meV per Co, by the share of Co–Co pairs that are opposed: parallel, 0; 1/4 at 2.51 Å and 1/3 at 4.35 Å, +129; half at 2.51 Å and 4/9 at 4.35 Å (1.3 μB on Co), +218; 2/3 at 2.51 Å and 1/3 at 4.35 Å (1.2 μB on Co), +240. With each relaxed and with the full k-points, the best other state lies 112 meV per Co higher. The list leaves out further states, from +255 up.", "Band gap (RPBE): none, so it is a metal. The density of states at the Fermi level, averaged over about 0.1 eV, is 0.89 per eV per atom. Its spin polarisation is 66%, in favour of the minority spin."]}, "run_times": {"this_calculation": ["RPBE single point, 13 runs: from 3 s (2 atoms, 3,300 k-points, spin-polarised, light settings) to 19 s (8 atoms, 1,100 k-points, spin-polarised, light settings) on 4 vCPUs, summing to 93 s.", "RPBE relaxation, 3 runs (spin-polarised): from 7 s (2 atoms, 5,200 k-points, 6 steps) to 16 s (4 atoms, 1,125 k-points, 7 steps) on 4 vCPUs, summing to 35 s.", "RPBE relaxation (4 atoms, 5,408 k-points, spin-polarised, 8 steps): 25 s on 16 vCPUs (Intel Xeon).", "RPBE single point with band energies (2 atoms, 10,816 k-points, bands at 638 k-points, spin-polarised): 8 s on 4 vCPUs (AMD EPYC).", "Together these used 16 vCPU-minutes."]}}